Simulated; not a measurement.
{"formula": "Ag2InGa6", "space_group": "C2/m", "property": "orbital make-up of the electronic states", "method": {"name": "r²SCAN, with Löwdin's projections of the states", "program": "our DFT code", "known_error": "In our tests on 61 crystals, our DFT code and VASP agreed within 0.05 eV on a centre and 1 point on a share nine times in ten, but another choice of orbitals often changes a share by 10 to 60% of itself, and typically moves a centre by 0.1 eV, or by 0.3 for an early metal's d and 0.7 for a metal's p."}, "notes": ["Our DFT code projects the states on free atoms' orbitals, made orthogonal by Löwdin's method, and our own script averages over energy, so counts and shares are approximate.", "A shell's centre is the mean energy of the middle 80% of its filled states, over all its element's atoms, and its marks are the means around their 10% and 90% points. Its count includes its share of the bonds, so a formally empty shell has one too.", "Energies are from the Fermi level, and states are counted down to −12 eV, or −17 for In 5s, In 5p, Ga 4s and Ga 4p. A shell may have gaps between its marks, so its centre is a mean and needn't be a level. Weight in a distant band can pull a mark far out, and the centre too.", "Densities of states are of both spins, and are converged to about 5%, except beside narrow peaks and in dips. Those at the Fermi level are averaged over about 0.1 eV, so beside a steep edge they take in its tail.", "The rest of the states lies in shells that aren't named, such as most elements' outer s, or in no orbital, as between the atoms. Most metals' empty p shells aren't projected on, so their neighbours' counts and shares take in part of that weight.", "These states are calculated without spin–orbit coupling, which would split In 5p."], "structure": {"cell": {"a": 11.299, "b": 5.412, "c": 6.136, "beta": 112.39}, "sites": [["Ag", "4i", 0.4013, 0, 0.1007], ["In", "2a", 0, 0, 0], ["Ga", "4h", 0, 0.237, 0.5], ["Ga", "8j", 0.2392, 0.2499, 0.2835]], "relaxed_in": "r²SCAN", "starting_structure": "a calculated one from the Alexandria database"}, "values": {"filled_shells": {"Ag 4d": {"electrons_per_atom": 9.7, "centre_eV": -5.49, "lower_mark_eV": -6.4, "upper_mark_eV": -4.3}, "In 5s": {"electrons_per_atom": 1.2, "centre_eV": -5.15, "lower_mark_eV": -8.9, "upper_mark_eV": -1.3}, "In 5p": {"electrons_per_atom": 1.8, "centre_eV": -3.79, "lower_mark_eV": -8.5, "upper_mark_eV": -0.6}, "Ga 4s": {"electrons_per_atom": 1.2, "centre_eV": -6.04, "lower_mark_eV": -9.7, "upper_mark_eV": -1.5}, "Ga 4p": {"electrons_per_atom": 2.0, "centre_eV": -3.69, "lower_mark_eV": -8.4, "upper_mark_eV": -0.6}}, "states_at_the_fermi_level_per_eV_per_atom": 0.33, "mean_states_per_eV_per_atom_in_ranges_from_the_fermi_level": {"−1.5 to 0 eV": 0.37, "−0.3 to 0 eV": 0.37, "0 to 0.3 eV": 0.32, "0 to 1.5 eV": 0.34}, "shares_at_the_fermi_level_percent": {"Ga 4p": 65, "Ga 4s": 13, "In 5p": 9, "Ag 4d": 4, "In 5s": 3, "the rest": 6}, "states_at_the_fermi_level_per_eV_per_atom_of_its_element": {"Ag 4d": 0.065, "In 5s": 0.083, "In 5p": 0.25, "Ga 4s": 0.066, "Ga 4p": 0.32}}, "ground_state": {"method": "r²SCAN", "program": "our DFT code", "energy_above_hull_meV_per_atom": 99, "magnetic_order": "none"}, "notes_on_the_results": {"notes": ["Within 1.5 eV of the Fermi level the density of states, per eV and atom and averaged over about 0.1 eV, is highest (0.40) at −0.30 eV. Within 1.5 eV of the Fermi level it is lowest (0.30) at +0.45 eV."]}, "run_times": {"this_property": ["Our DFT code, r²SCAN single point with density of states (9 atoms, 384 k-points, 2,352-point k-mesh for the density of states): 40 s on 16 vCPUs (AMD EPYC)."]}}